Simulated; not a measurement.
{"series": "Ions by the loss of H from InH(OMe)ₙ, in the gas", "what_changes": "the number of OMe ligands, n", "about": "These values are gathered from the members' own records, and the series may have further members that aren't given here. A pair of members is compared in the methods that have both. The methods disagree on it if two put it in opposite orders, each by more than any stated margin, and it's otherwise too close to tell if one is within that margin. Signs are counted likewise. A percentage is null where the mean size is within the margin. Agreement between methods doesn't show that they're right.", "quantities": [{"quantity": "the threshold at 0 K of dissociative attachment, with the electron on what is lost, in eV", "methods_and_checks": ["A threshold is the least energy that an electron has to bring for the parts at rest, with no barrier or resonance calculated, and a negative one means that the step gives out energy. Single points in PySCF, in a triple-zeta basis with diffuse functions (quadruple zeta for CCSD(T)), on ωB97X-D3(BJ) structures, with a shared spin–orbit shift and, unless the value is vertical, zero-point energy. A member may never have been made. Each ion has the lowest form that any start reached. Other isomers weren't searched for, and may lie lower. Thresholds of attachment aren't checked against measurements."], "members": [{"member": "e⁻ + InH → In + H⁻", "ωB97M-V": 1.72, "PBE0-D3(BJ)": 1.78, "r²SCAN-D4": 1.74, "B2GP-PLYP-D3(BJ)": 1.86, "CCSD(T)": 1.74}, {"member": "e⁻ + InH(OMe) → In(OMe) + H⁻", "ωB97M-V": 0.13, "PBE0-D3(BJ)": 0.28, "r²SCAN-D4": 0.33, "B2GP-PLYP-D3(BJ)": 0.21, "CCSD(T)": 0.09}, {"member": "e⁻ + InH(OMe)2 → In(OMe)2 + H⁻", "ωB97M-V": 2.16, "PBE0-D3(BJ)": 2.12, "r²SCAN-D4": 2.0, "B2GP-PLYP-D3(BJ)": 2.26, "CCSD(T)": 2.2}], "agreement": {"margin": 0.05, "all methods": {"on_each_member's_sign": {"agree": 3, "disagree": 0}, "on_each_pair's_order": {"agree": 3, "disagree": 0}}, "PBE0-D3(BJ) against ωB97M-V": {"on_each_member's_sign": {"agree": 3, "disagree": 0}, "on_each_pair's_order": {"agree": 3, "disagree": 0}, "mean_difference": 0.0567, "mean_absolute_difference_as_percent_of_the_mean_size": 6.2, "mean_absolute_difference_in_changes_between_members_as_percent_of_their_mean_size": 9.4}, "r²SCAN-D4 against ωB97M-V": {"on_each_member's_sign": {"agree": 3, "disagree": 0}, "on_each_pair's_order": {"agree": 3, "disagree": 0}, "mean_difference": 0.02, "mean_absolute_difference_as_percent_of_the_mean_size": 9.5, "mean_absolute_difference_in_changes_between_members_as_percent_of_their_mean_size": 17.7}, "B2GP-PLYP-D3(BJ) against ωB97M-V": {"on_each_member's_sign": {"agree": 3, "disagree": 0}, "on_each_pair's_order": {"agree": 3, "disagree": 0}, "mean_difference": 0.107, "mean_absolute_difference_as_percent_of_the_mean_size": 8.0, "mean_absolute_difference_in_changes_between_members_as_percent_of_their_mean_size": 3.0}, "CCSD(T) against ωB97M-V": {"on_each_member's_sign": {"agree": 3, "disagree": 0}, "on_each_pair's_order": {"agree": 3, "disagree": 0}, "mean_difference": 0.00667, "mean_absolute_difference_as_percent_of_the_mean_size": 2.5, "mean_absolute_difference_in_changes_between_members_as_percent_of_their_mean_size": 3.9}}}, {"quantity": "the threshold at 0 K of dissociative ionisation, in eV", "methods_and_checks": ["A threshold is the least energy that an electron has to bring for the parts at rest, with no barrier or resonance calculated, and a negative one means that the step gives out energy. Single points in PySCF, in a triple-zeta basis with diffuse functions (quadruple zeta for CCSD(T)), on ωB97X-D3(BJ) structures, with a shared spin–orbit shift and, unless the value is vertical, zero-point energy. A member may never have been made. Each ion has the lowest form that any start reached. Other isomers weren't searched for, and may lie lower. The check that follows covers only the members that are marked as within it. On 16 measured thresholds of dissociative ionisation (of halomethanes, three hydrides and three carbonyls), ωB97M-V is off by a mean of 0.25 eV (2.1%), which passes the limit of 3% that was set beforehand, as do its trends."], "members": [{"member": "e⁻ + InH → In⁺ + H + 2 e⁻", "ωB97M-V": 8.24, "PBE0-D3(BJ)": 8.19, "r²SCAN-D4": 8.33, "B2GP-PLYP-D3(BJ)": 8.1, "CCSD(T)": 8.21}, {"member": "e⁻ + InH(OMe) → In(OMe)⁺ + H + 2 e⁻", "ωB97M-V": 9.14, "PBE0-D3(BJ)": 9.02, "r²SCAN-D4": 9.25, "B2GP-PLYP-D3(BJ)": 9.06, "CCSD(T)": 9.2}, {"member": "e⁻ + InH(OMe)2 → In(OMe)2⁺ + H + 2 e⁻", "ωB97M-V": 10.35, "PBE0-D3(BJ)": 10.15, "r²SCAN-D4": 10.19, "B2GP-PLYP-D3(BJ)": 10.15, "CCSD(T)": 10.32}], "agreement": {"margin": 0.05, "all methods": {"on_each_member's_sign": {"agree": 3, "disagree": 0}, "on_each_pair's_order": {"agree": 3, "disagree": 0}}, "PBE0-D3(BJ) against ωB97M-V": {"on_each_member's_sign": {"agree": 3, "disagree": 0}, "on_each_pair's_order": {"agree": 3, "disagree": 0}, "mean_difference": -0.123, "mean_absolute_difference_as_percent_of_the_mean_size": 1.3, "mean_absolute_difference_in_changes_between_members_as_percent_of_their_mean_size": 7.1}, "r²SCAN-D4 against ωB97M-V": {"on_each_member's_sign": {"agree": 3, "disagree": 0}, "on_each_pair's_order": {"agree": 3, "disagree": 0}, "mean_difference": 0.0133, "mean_absolute_difference_as_percent_of_the_mean_size": 1.3, "mean_absolute_difference_in_changes_between_members_as_percent_of_their_mean_size": 12.8}, "B2GP-PLYP-D3(BJ) against ωB97M-V": {"on_each_member's_sign": {"agree": 3, "disagree": 0}, "on_each_pair's_order": {"agree": 3, "disagree": 0}, "mean_difference": -0.14, "mean_absolute_difference_as_percent_of_the_mean_size": 1.5, "mean_absolute_difference_in_changes_between_members_as_percent_of_their_mean_size": 5.7}, "CCSD(T) against ωB97M-V": {"on_each_member's_sign": {"agree": 3, "disagree": 0}, "on_each_pair's_order": {"agree": 3, "disagree": 0}, "mean_difference": 0.0, "mean_absolute_difference_as_percent_of_the_mean_size": 0.4, "mean_absolute_difference_in_changes_between_members_as_percent_of_their_mean_size": 4.3}}}, {"quantity": "the threshold at 0 K of dissociative attachment, with the electron on what remains, in eV", "methods_and_checks": ["A threshold is the least energy that an electron has to bring for the parts at rest, with no barrier or resonance calculated, and a negative one means that the step gives out energy. Single points in PySCF, in a triple-zeta basis with diffuse functions (quadruple zeta for CCSD(T)), on ωB97X-D3(BJ) structures, with a shared spin–orbit shift and, unless the value is vertical, zero-point energy. A member may never have been made. Each ion has the lowest form that any start reached. Other isomers weren't searched for, and may lie lower. Thresholds of attachment aren't checked against measurements."], "members": [{"member": "e⁻ + InH → In⁻ + H", "note": "One determinant may give only part of the spin–orbit lowering of the free In⁻, so thresholds that produce it may be too high.", "ωB97M-V": 2.24, "PBE0-D3(BJ)": 1.99, "r²SCAN-D4": 1.97, "B2GP-PLYP-D3(BJ)": 2.14, "CCSD(T)": 2.16}, {"member": "e⁻ + InH(OMe) → In(OMe)⁻ + H", "ωB97M-V": 0.78, "PBE0-D3(BJ)": 0.64, "r²SCAN-D4": 0.73, "B2GP-PLYP-D3(BJ)": 0.63, "CCSD(T)": 0.67}, {"member": "e⁻ + InH(OMe)2 → In(OMe)2⁻ + H", "ωB97M-V": 0.34, "PBE0-D3(BJ)": 0.25, "r²SCAN-D4": 0.26, "B2GP-PLYP-D3(BJ)": 0.21, "CCSD(T)": 0.29}], "agreement": {"margin": 0.05, "all methods": {"on_each_member's_sign": {"agree": 3, "disagree": 0}, "on_each_pair's_order": {"agree": 3, "disagree": 0}}, "PBE0-D3(BJ) against ωB97M-V": {"on_each_member's_sign": {"agree": 3, "disagree": 0}, "on_each_pair's_order": {"agree": 3, "disagree": 0}, "mean_difference": -0.16, "mean_absolute_difference_as_percent_of_the_mean_size": 14.3, "mean_absolute_difference_in_changes_between_members_as_percent_of_their_mean_size": 8.4}, "r²SCAN-D4 against ωB97M-V": {"on_each_member's_sign": {"agree": 3, "disagree": 0}, "on_each_pair's_order": {"agree": 3, "disagree": 0}, "mean_difference": -0.133, "mean_absolute_difference_as_percent_of_the_mean_size": 11.9, "mean_absolute_difference_in_changes_between_members_as_percent_of_their_mean_size": 11.6}, "B2GP-PLYP-D3(BJ) against ωB97M-V": {"on_each_member's_sign": {"agree": 3, "disagree": 0}, "on_each_pair's_order": {"agree": 3, "disagree": 0}, "mean_difference": -0.127, "mean_absolute_difference_as_percent_of_the_mean_size": 11.3, "mean_absolute_difference_in_changes_between_members_as_percent_of_their_mean_size": 2.6}, "CCSD(T) against ωB97M-V": {"on_each_member's_sign": {"agree": 3, "disagree": 0}, "on_each_pair's_order": {"agree": 3, "disagree": 0}, "mean_difference": -0.08, "mean_absolute_difference_as_percent_of_the_mean_size": 7.1, "mean_absolute_difference_in_changes_between_members_as_percent_of_their_mean_size": 3.2}}}]}